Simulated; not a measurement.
{"formula": "LiLaZn2H8", "space_group": "P-3", "property": "spin–orbit splittings at the band edges", "method": {"name": "r²SCAN with spin–orbit coupling", "program": "dft", "known_error": "In our tests on 11 semiconductors with no atom heavier than tellurium, r²SCAN's split-off energies were typically 5% under the measured ones (in Carrier and Wei, arXiv:cond-mat/0403409), while its gaps are usually too narrow, and its spin splittings have had only one test against measurement (Sakano et al., arXiv:1205.3005)."}, "notes": ["The bands, and so the gap, were made self-consistent with spin–orbit coupling, with no atom moved.", "The crystal has an inversion, which with time reversal keeps every level twofold, so no band's spins are split.", "Coordinates of k are in the reciprocal axes of the conventional cell.", "The remaining notes are on the crystal's structure and ground state.", "The gap in r²SCAN is typically 20 to 30% too narrow, by our tests."], "values": {"r²SCAN_gap_without_the_coupling_eV": 2.95, "r²SCAN_gap_with_the_coupling_eV": 2.92, "valence_top_at": "near k = (0.17, 0.1, 0.46)", "conduction_bottom_at": "A", "valence_spin_splitting_meV": 0, "valence_spin_splitting_coefficient_α_eV_Å": 0, "conduction_spin_splitting_meV": 0, "conduction_spin_splitting_coefficient_α_eV_Å": 0}, "structure": {"cell": {"a": 4.71, "c": 6.838}, "sites": [["Li", "1a", 0, 0, 0], ["La", "1b", 0, 0, 0.5], ["Zn", "2d", "1/3", "2/3", 0.2396], ["H", "2d", "1/3", "2/3", 0.4912], ["H", "6g", 0.0366, 0.3022, 0.2008]], "relaxed_in": "r²SCAN", "starting_structure": "a calculated one from the Alexandria database"}, "ground_state": {"method": "r²SCAN", "program": "dft", "energy_above_hull_meV_per_atom": 41, "magnetic_order": "none"}, "notes_on_the_results": {"notes": ["Without the coupling, neither edge is a threefold level that lies clear of the other bands, so no split-off energy is given."]}, "run_times": {"this_property": ["r²SCAN+SOC single point with band energies (12 atoms, 81 k-points, with a search for the band edges over many further k-points): 6 s on 16 vCPUs (AMD EPYC)."]}}